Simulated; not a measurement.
{"formula": "VNi3Zn2", "space_group": "P4/mmm", "property": "optical response and colour of a metal", "method": {"name": "r²SCAN", "program": "dft", "known_error": "In our tests on 21 metals, its reflectance near 633 nm missed the measured one by 4 percentage points in the median, but by 19 to 28 in copper, TiN and AuAl₂, and in an earlier test by 38 in VN."}, "notes": ["The spectrum is that of independent particles, without local fields or spin–orbit coupling. The free electrons' damping isn't calculated, but taken as 0.1 eV. The transitions between bands are smeared by 0.1 eV, and their lifetimes, which would smooth peaks and dips, are left out.", "A reflectance is a flat surface's at normal incidence, and the colour is that of its mirror reflection in daylight. They and ε are means over polarisations. The film is free-standing and has that mean ε, and the sunlight is AM1.5G. The sphere is far smaller than the wavelength, and a value for a range is a mean over photon energy.", "The lowest plasmon is taken as the first energy at which ε₁ rises through zero with an ε₂ under 2, or under 5 if that zero is sharp. The strongest peak of energy loss can lie far higher. Over 8 eV ε₁ often grazes zero, so the plasmon can be many eV wide, and another zero could have counted. Its energy hasn't been tested against measurement."], "values": {"unscreened_plasma_energy_of_free_electrons_eV": 5.09, "polarisation_of_plasmon_and_onset": "none, as they are those of the mean ε", "lowest_plasmon_eV": 13.36, "interband_onset_eV": null, "reflectance_percent": {"450 nm": 55, "550 nm": 60, "633 nm": 62, "650 nm": 61}, "permittivity_at_633_nm": {"ε1": -5.8, "ε2": 25}, "interband_ε2": {"0.5 eV": 62, "0.75 eV": 47, "1 eV": 46, "1.25 eV": 37, "1.5 eV": 29, "2 eV": 23, "3 eV": 15, "5 eV": 7.7}, "plasmonic_quality_−ε1/ε2_at_633_nm": 0.23, "colour_CIELAB": {"L*": 82, "a*": 0, "b*": 5, "C*": 5}, "sunlight_absorbed_by_an_opaque_piece_percent": 36, "daylight_through_a_10_nm_film_percent": 22, "width_of_hyperbolic_range_eV": 0.0, "absorption_of_a_small_sphere_in_water_um2_per_um3": {"400 to 700 nm": 15, "700 to 1350 nm": 4.3}, "mean_interband_ε2_from_800_to_2500_nm": 43}, "structure": {"cell": {"a": 2.59, "c": 10.359}, "sites": [["V", "1a", 0, 0, 0], ["Ni", "1d", 0.5, 0.5, 0.5], ["Ni", "2h", 0.5, 0.5, 0.1685], ["Zn", "2g", 0, 0, 0.3363]], "relaxed_in": "r²SCAN", "starting_structure": "a calculated one from the Alexandria database"}, "ground_state": {"method": "r²SCAN", "program": "dft", "energy_above_hull_meV_per_atom": 12, "magnetic_order": "none"}, "notes_on_the_results": {"notes": ["The free electrons' plasma energy is 5.09 eV (5.1 across c and 5.2 along c). With the transitions between bands, the lowest plasmon lies at 13.36 eV, where the mean ε₁ rises through zero and ε₂, with the free electrons' part, is 1.4.", "The mean ε₂ of the transitions between bands is already over 1 at 0.3 eV, the lowest energy that is looked at, so no onset is given. A clear window, in which it stays under 1 just above the plasmon, is looked for only where the plasmon lies under 5 eV.", "The absorption of a small sphere of it in water has no strong, clear peak between 0.5 and 5 eV, but rises to 69 μm² per μm³ by 5 eV. The sphere's plasmon needs ε₁ near −3.5 and a small ε₂.", "From 4.00 eV to 4.18 eV, ε₁ is negative for one polarisation and positive for another. But to count as hyperbolic it has to be larger in size than ε₂ in both, and no such range is 0.05 eV wide. Within that stretch it comes nearest at 4.08 eV, where ε is 0.76 + 12i across c and −4.3 + 8.7i along c."]}, "run_times": {"this_property": ["r²SCAN single point with independent-particle optics (6 atoms, 864 k-points, 432-point k-mesh for the optics, 91 bands, k·p interpolation between the k-points): 63 s on 4 vCPUs (AMD EPYC)."]}}